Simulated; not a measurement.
{"formula": "Gd2Ru2Ir3B4", "space_group": "Fmmm", "property": "Mössbauer parameters", "of": {"nucleus": "99Ru"}, "method": {"name": "r²SCAN", "program": "dft", "known_error": "In our tests its isomer shifts missed 11 measured ones by 0.06 mm/s on average, of a range of 1.9."}, "notes": ["The parameters are for atoms at rest. Velocities are for the γ ray of 89.4 keV. The coupling is eQVzz, for the excited level's tabulated quadrupole moment Q of +231 mb (Stone, IAEA, INDC(NDS)-0833, 2021).", "The hyperfine field rests on the calculated magnetic order, leaves out its orbital and dipolar parts, which can be as large, and isn't given as a value. In our tests on two oxides, with parallel spins, it was 0.9 and 2.9 times the measured one.", "The isomer shift is against Ru metal, from the density at the nucleus by a straight line that is fitted to the measured shifts of 11 sites. Four of those are complex ions, which we calculated in salts of our own choice. We haven't compared this nucleus's calculated couplings with measured ones.", "Spin–orbit coupling is left out, which can move the gradients at and beside Gd and Ir. In our tests it moved some heavy elements' by next to nothing, and Bi's in Bi₂Se₃ by over half.", "The gradients are those of the magnetic state, whose order, uneven filling of the orbitals or slight distortion can give a site a gradient or an asymmetry that the structure's symmetry forbids.", "The remaining notes are on the crystal's structure and ground state.", "r²SCAN can choose the wrong magnetic order in a metal."], "structure": {"cell": {"a": 5.474, "b": 9.687, "c": 11.487}, "sites": [["Gd", "8i", 0, 0, 0.3616], ["Ru", "8e", 0.25, 0.25, 0], ["Ir", "4a", 0, 0, 0], ["Ir", "8f", 0.25, 0.25, 0.25], ["B", "16m", 0, 0.1606, 0.1304]], "relaxed_in": "r²SCAN", "starting_structure": "a guess, made by putting other elements into another crystal's structure, and relaxing or resizing it with learned potentials"}, "values": {"sites": {"Ru": {"isomer_shift_mm_per_s": -0.3, "quadrupole_coupling_mm_per_s": 0.42, "Vzz_1e21_V_per_m2": 5.42, "asymmetry": 0.55, "Vzz_axis": "at 80° to its shortest bond (to B)", "contact_hyperfine_field_T": null}}}, "ground_state": {"method": "r²SCAN", "program": "dft", "energy_above_hull_meV_per_atom": 0, "magnetic_order": "ferromagnetic"}, "notes_on_the_results": {"notes": ["At Ru the calculation gives a contact hyperfine field of +1.6 T, counted as positive along the crystal's net spin moment.", "By Löwdin's projections, Ru's d orbitals hold 7.27 electrons, and dxy + dx²−y² − (dxz + dyz)/2 − dz² is −0.27, with z along the axis of Vzz. These counts move charge from anions to cations, so they compare only between sites with like neighbours, and to about 0.03 electron. A positive imbalance makes Vzz more positive, but uneven p orbitals, which aren't counted, often outweigh it."]}, "run_times": {"this_property": ["r²SCAN single point with electric field gradients, 2 runs (11 atoms, spin-polarised): 19 s (9×9×9 k-mesh) and 40 s (1,372 k-points) on 16 vCPUs (AMD EPYC).", "r²SCAN single point (11 atoms, 768 k-points, spin-polarised): 73 s on 16 vCPUs (Intel Xeon).", "Together these used 35 vCPU-minutes."]}}